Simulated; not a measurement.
{"formula": "TiNi2ZnAl4", "space_group": "I4/mmm", "property": "relaxed structure and formation energy", "method": {"name": "r²SCAN", "program": "dft", "known_error": "On alloys and other crystals with few anions or none in our tests, it missed measured formation enthalpies by 0.05 eV per atom and volumes by 1.5% on average. Its competing phases and elements may have used any of our builds. Put on one zero, their energies agreed within 0.13 meV per atom in nine of ten, but about one magnetic run in fifty ended in another state."}, "notes": ["A learned potential took the relaxation's first steps, and DFT finished it. No distortion of lower symmetry was looked for, except any that an order of spins or orbitals brings, so the crystal may be unstable against one.", "The hull is built from a list of measured and predicted phases of these elements, in the same method. Most of those were relaxed by a learned potential and then loosely by DFT, which in a few left the potential's cell as it was.", "In our tests the cohesive energies of 22 transition metals missed by 0.4 eV per atom on average, and a compound carries its elements' errors in proportion.", "The states at the Fermi level are averaged over about 0.1 eV.", "Our list of phases has no other structure of this formula, so none was compared."], "structure": {"cell": {"a": 3.912, "c": 14.135}, "sites": [["Ti", "2a", 0, 0, 0], ["Ni", "4e", 0, 0, 0.2395], ["Zn", "2b", 0, 0, 0.5], ["Al", "8g", 0, 0.5, 0.1413]], "relaxed_in": "r²SCAN", "before_relaxation": {"source": "a calculated one, made by putting other elements into a structure from the Materials Project or the Crystallography Open Database and relaxing it with the learned potential PET-OMat", "space_group": "I4/mmm", "cell": {"a": 3.941, "c": 14.195}, "sites": [["Ti", "2a", 0, 0, 0], ["Ni", "4e", 0, 0, 0.24], ["Zn", "2b", 0, 0, 0.5], ["Al", "8g", 0, 0.5, 0.1412]]}}, "values": {"formation_energy_eV_per_atom": -0.528, "energy_above_hull_meV_per_atom": 31, "cohesive_energy_eV_per_atom": 4.26, "band_gap_eV": 0.0, "states_at_fermi_level_per_eV_per_atom": 0.49, "unenhanced_sommerfeld_coefficient_mJ_per_K2_per_mol_of_atoms": 1.15, "density_g_per_cm3": 5.2, "volume_Å3_per_atom": 13.52, "magnetic_order": "none", "dimensions_of_bonding": 3, "is_polar": false, "nearest_neighbours_Å": {"Ni–Al": 2.4, "Ti–Zn": 2.77}, "neighbours": {"Ti": "4 Zn at 2.77 Å and 8 Al at 2.80 Å [cuboctahedron]", "Ni": "8 Al (4 at 2.40 and 4 at 2.58 Å) and 4 Ni at 2.78 Å [distorted cuboctahedron]", "Zn": "4 Ti at 2.77 Å and 8 Al at 2.80 Å [cuboctahedron]", "Al": "4 Ni (2 at 2.40 and 2 at 2.58 Å), 4 Al at 2.77 Å, 2 Ti at 2.80 Å and 2 Zn at 2.80 Å"}, "shortest_distances_of_other_pairs_Å": {"Ti–Ni": 3.39, "Ni–Zn": 3.68, "Ti–Ti": 3.91, "Zn–Zn": 3.91}, "lowest_mixture_of_other_formulas": [{"formula": "Ni3Al4", "space_group": "Ia-3d", "share_of_atoms": 0.463, "formation_energy_eV_per_atom": -0.654, "structure_is_from": "the Materials Project"}, {"formula": "Ti2Zn3Al3", "space_group": "Pmmm", "share_of_atoms": 0.294, "formation_energy_eV_per_atom": -0.397, "structure_is_from": "OQMD"}, {"formula": "Ti6Ni7Al16", "space_group": "Fm-3m", "share_of_atoms": 0.213, "formation_energy_eV_per_atom": -0.604, "structure_is_from": "the Materials Project"}, {"formula": "TiZn2Al", "space_group": "P4/mmm", "share_of_atoms": 0.029, "formation_energy_eV_per_atom": -0.357, "structure_is_from": "Alexandria"}], "energy_above_that_mixture_meV_per_atom": 31}, "notes_on_the_results": {"notes": ["The formation energy is relative to ω-Ti (lower in r²SCAN than its usual form), ferromagnetic fcc Ni, hcp Zn and fcc Al.", "No lower state came from starting with parallel or opposed spins."]}, "run_times": {"relaxation_and_ground_state": ["r²SCAN single point, 9 runs: from 5 s (8 atoms, 576 k-points, light settings) to 18 s (16 atoms, 196 k-points, spin-polarised, light settings) on 4 vCPUs (AMD EPYC), summing to 84 s.", "r²SCAN single point, 2 runs (16 atoms, spin-polarised, light settings): 11 s (200 k-points) and 19 s (288 k-points) on 16 vCPUs (AMD EPYC).", "r²SCAN relaxation (8 atoms, 400 k-points, 6 steps): 13 s on 4 vCPUs (AMD EPYC).", "r²SCAN single point with band energies (8 atoms, 400 k-points, bands at 184 k-points): 12 s on 4 vCPUs (AMD EPYC).", "Together these used 15 vCPU-minutes."]}}